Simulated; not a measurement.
{"formula": "LiNb3O8", "space_group": "Cm", "property": "electric field gradients and quadrupole couplings", "method": {"name": "r²SCAN", "program": "dft", "known_error": "In our tests on 74 crystals, 83 quadrupole couplings of various elements lay typically 10% from the measured ones, and within 25% four times in five, though small ones can be far off."}, "notes": ["The gradients are for atoms at rest. Vzz is the tensor's principal value of largest size. A coupling is the size of eQVzz/h, for the isotope's tabulated quadrupole moment Q (Stone, IAEA, INDC(NDS)-0833, 2021). A site's number counts its element's sites in the structure's order.", "The remaining notes are on the crystal's structure and ground state.", "The gap in r²SCAN is typically 20 to 30% too narrow, by our tests."], "caution": "Some of these results are doubtful; see the notes after them.", "structure": {"cell": {"a": 12.977, "b": 3.835, "c": 6.747, "beta": 107.84}, "sites": [["Li", "2a", 0, 0, 0], ["Nb", "2a", 0.0806, 0, 0.5609], ["Nb", "2a", 0.2819, 0, 0.0128], ["Nb", "2a", 0.3826, 0, 0.6104], ["O", "2a", 0.0473, 0, 0.2917], ["O", "2a", 0.1336, 0, 0.9101], ["O", "2a", 0.2365, 0, 0.6327], ["O", "2a", 0.3168, 0, 0.3038], ["O", "2a", 0.4239, 0, 0.9029], ["O", "2a", 0.5433, 0, 0.5917], ["O", "2a", 0.8038, 0, 0.9876], ["O", "2a", 0.9201, 0, 0.6017]], "relaxed_in": "r²SCAN", "starting_structure": "a calculated one from the Alexandria database"}, "values": {"sites": {"Li": {"Vzz_1e21_V_per_m2": -0.047, "asymmetry": 0.86, "isotope": "7Li", "quadrupole_coupling_size_MHz": 0.046, "highest_NQR_line_MHz": 0.026}, "Nb1": {"Vzz_1e21_V_per_m2": -11.5, "asymmetry": 0.12, "Vzz_axis": "towards a neighbouring O", "isotope": "93Nb", "quadrupole_coupling_size_MHz": 89.0, "highest_NQR_line_MHz": 14.8}, "Nb2": {"Vzz_1e21_V_per_m2": -12.7, "asymmetry": 0.68, "Vzz_axis": "along b (towards a neighbouring O)", "isotope": "93Nb", "quadrupole_coupling_size_MHz": 98.1, "highest_NQR_line_MHz": 15.7}, "Nb3": {"Vzz_1e21_V_per_m2": -15.6, "asymmetry": 0.11, "Vzz_axis": "towards a neighbouring O", "isotope": "93Nb", "quadrupole_coupling_size_MHz": 121, "highest_NQR_line_MHz": 20.1}, "O1": {"Vzz_1e21_V_per_m2": -4.49, "asymmetry": 0.08, "isotope": "17O", "quadrupole_coupling_size_MHz": 2.78, "highest_NQR_line_MHz": 0.833}, "O2": {"Vzz_1e21_V_per_m2": 1.42, "asymmetry": 0.17, "isotope": "17O", "quadrupole_coupling_size_MHz": 0.878, "highest_NQR_line_MHz": 0.262}, "O3": {"Vzz_1e21_V_per_m2": -3.71, "asymmetry": 0.01, "isotope": "17O", "quadrupole_coupling_size_MHz": 2.3, "highest_NQR_line_MHz": 0.689}, "O4": {"Vzz_1e21_V_per_m2": 1.75, "asymmetry": 0.41, "isotope": "17O", "quadrupole_coupling_size_MHz": 1.09, "highest_NQR_line_MHz": 0.316}, "O5": {"Vzz_1e21_V_per_m2": 2.49, "asymmetry": 0.7, "isotope": "17O", "quadrupole_coupling_size_MHz": 1.54, "highest_NQR_line_MHz": 0.429}, "O6": {"Vzz_1e21_V_per_m2": -4.92, "asymmetry": 0.55, "isotope": "17O", "quadrupole_coupling_size_MHz": 3.04, "highest_NQR_line_MHz": 0.868}, "O7": {"Vzz_1e21_V_per_m2": -2.96, "asymmetry": 1.0, "isotope": "17O", "quadrupole_coupling_size_MHz": 1.83, "highest_NQR_line_MHz": 0.485}, "O8": {"Vzz_1e21_V_per_m2": -4.58, "asymmetry": 0.66, "isotope": "17O", "quadrupole_coupling_size_MHz": 2.83, "highest_NQR_line_MHz": 0.793}}}, "ground_state": {"method": "r²SCAN", "program": "dft", "energy_above_hull_meV_per_atom": 63, "magnetic_order": "none"}, "notes_on_the_results": {"notes": ["By Löwdin's projections, Nb1's d orbitals hold 3.05 electrons, and dxy + dx²−y² − (dxz + dyz)/2 − dz² is −0.30, with z along the axis of Vzz; Nb2's d orbitals hold 3.03 electrons, and dxy + dx²−y² − (dxz + dyz)/2 − dz² is −0.01, with z along the axis of Vzz; Nb3's d orbitals hold 2.98 electrons, and dxy + dx²−y² − (dxz + dyz)/2 − dz² is −0.17, with z along the axis of Vzz. These counts move charge from anions to cations, so they compare only between sites with like neighbours, and to about 0.03 electron. A positive imbalance makes Vzz more positive, but uneven p orbitals, which aren't counted, often outweigh it.", "Where the asymmetry is near 1, Vzz's sign and axis say little.", "The remaining notes are on the crystal's structure and ground state.", "The crystal lies 63 meV per atom above another structure of this formula, a measured one (COD 9015591) in space group P2_1/c."]}, "run_times": {"this_property": ["r²SCAN single point with electric field gradients (12 atoms, 240 k-points): 24 s on 4 vCPUs (AMD EPYC).", "r²SCAN single point (12 atoms, 240 k-points): 32 s on 4 vCPUs (AMD EPYC).", "Together these used 3.7 vCPU-minutes."]}}